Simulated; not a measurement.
{"formula": "V12Co3Ni", "space_group": "Pmmm", "property": "orbital make-up of the electronic states", "method": {"name": "r²SCAN, with Löwdin's projections of the states", "program": "our DFT code", "known_error": "In our tests on 61 crystals, our DFT code and VASP agreed within 0.05 eV on a centre and 1 point on a share nine times in ten, but another choice of orbitals often changes a share by 10 to 60% of itself, and typically moves a centre by 0.1 eV, or by 0.3 for an early metal's d and 0.7 for a metal's p."}, "notes": ["Our DFT code projects the states on free atoms' orbitals, made orthogonal by Löwdin's method, and our own script averages over energy, so counts and shares are approximate.", "A shell's centre is the mean energy of the middle 80% of its filled states, over all its element's atoms, and its marks are the means around their 10% and 90% points. Its count includes its share of the bonds, so a formally empty shell has one too.", "Energies are from the Fermi level, and states are counted down to −12 eV, or −17 for V 3d. A shell may have gaps between its marks, so its centre is a mean and needn't be a level. Weight in a distant band can pull a mark far out, and the centre too.", "Densities of states are of both spins, and are converged to about 5%, except beside narrow peaks and in dips. Those at the Fermi level are averaged over about 0.1 eV, so beside a steep edge they take in its tail.", "The rest of the states lies in shells that aren't named, such as most elements' outer s, or in no orbital, as between the atoms. Most metals' empty p shells aren't projected on, so their neighbours' counts and shares take in part of that weight.", "The remaining notes are on the crystal's structure and ground state.", "r²SCAN puts the magnetic metals Cr, Fe and Co too low in energy beside many of their compounds, so one that has been made can seem unstable, most of all where that element is among its competing phases."], "values": {"filled_shells": {"V 3d": {"electrons_per_atom": 4.0, "centre_eV": -1.97, "lower_mark_eV": -3.8, "upper_mark_eV": -0.6}, "Co 3d": {"electrons_per_atom": 7.8, "centre_eV": -2.37, "lower_mark_eV": -3.6, "upper_mark_eV": -1.0}, "Ni 3d": {"electrons_per_atom": 8.7, "centre_eV": -2.86, "lower_mark_eV": -3.8, "upper_mark_eV": -1.4}}, "states_at_the_fermi_level_per_eV_per_atom": 0.72, "mean_states_per_eV_per_atom_in_ranges_from_the_fermi_level": {"−1.5 to 0 eV": 1.12, "−0.3 to 0 eV": 0.56, "0 to 0.3 eV": 1.5, "0 to 1.5 eV": 1.13}, "shares_at_the_fermi_level_percent": {"V 3d": 71, "Co 3d": 15, "Ni 3d": 7, "the rest": 6}, "states_at_the_fermi_level_per_eV_per_atom_of_its_element": {"V 3d": 0.68, "Co 3d": 0.59, "Ni 3d": 0.84}}, "structure": {"cell": {"a": 4.62, "b": 4.621, "c": 9.238}, "sites": [["V", "2m", 0, 0.2502, 0], ["V", "2n", 0, 0.2487, 0.5], ["V", "2s", 0.5, 0, 0.1248], ["V", "2s", 0.5, 0, 0.3744], ["V", "4x", 0.2496, 0.5, 0.2484], ["Co", "1f", 0.5, 0.5, 0], ["Co", "2q", 0, 0, 0.2505], ["Ni", "1h", 0.5, 0.5, 0.5]], "relaxed_in": "r²SCAN", "starting_structure": "a guess, made by putting other elements into another crystal's structure, and relaxing or resizing it with learned potentials"}, "ground_state": {"method": "r²SCAN", "program": "our DFT code", "energy_above_hull_meV_per_atom": 2, "magnetic_order": "none"}, "notes_on_the_results": {"notes": ["Within 1.5 eV of the Fermi level the density of states, per eV and atom and averaged over about 0.1 eV, is highest (1.94) at +0.25 eV. It stays above half of that from +0.08 to +0.83 eV. Within 1.5 eV of the Fermi level it is lowest (0.54) at +1.15 eV."]}, "run_times": {"this_property": ["Our DFT code, r²SCAN single point with density of states (16 atoms, 256 k-points, 1,372-point k-mesh for the density of states): 45 s on 16 vCPUs (AMD EPYC)."]}}